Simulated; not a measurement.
{"formula": "LaNiZn", "space_group": "P-62m", "property": "orbital make-up of the electronic states", "method": {"name": "r²SCAN, with Löwdin's projections of the states", "program": "our DFT code", "known_error": "In our tests on 61 crystals, our DFT code and VASP agreed within 0.05 eV on a centre and 1 point on a share nine times in ten, but another choice of orbitals often changes a share by 10 to 60% of itself, and typically moves a centre by 0.1 eV, or by 0.3 for an early metal's d and 0.7 for a metal's p."}, "notes": ["Our DFT code projects the states on free atoms' orbitals, made orthogonal by Löwdin's method, and our own script averages over energy, so counts and shares are approximate.", "A shell's centre is the mean energy of the middle 80% of its filled states, over all its element's atoms, and its marks are the means around their 10% and 90% points. Its count includes its share of the bonds, so a formally empty shell has one too.", "In our tests against measurement (in arXiv:1505.05245 and arXiv:2007.11150), r²SCAN put the d states of Zn and Cd 1.6 to 3.2 eV too high.", "Energies are from the Fermi level, and states are counted down to −12 eV, or −17 for La 5d and Zn 3d. A shell may have gaps between its marks, so its centre is a mean and needn't be a level. Weight in a distant band can pull a mark far out, and the centre too.", "Densities of states are of both spins, and are converged to about 5%, except beside narrow peaks and in dips. Those at the Fermi level are averaged over about 0.1 eV, so beside a steep edge they take in its tail.", "The rest of the states lies in shells that aren't named, such as most elements' outer s, or in no orbital, as between the atoms. Most metals' empty p shells aren't projected on, so their neighbours' counts and shares take in part of that weight.", "The d shell of La is wide enough to take in part of the neighbours' states, so its weight in the filled states and at the Fermi level can be too high.", "The f shell of La is empty in the free atom, so its count is mixed in from other states, and its weight in the filled states and at the Fermi level depends much on the projection."], "values": {"filled_shells": {"La 5d": {"electrons_per_atom": 2.6, "centre_eV": -2.14, "lower_mark_eV": -4.9, "upper_mark_eV": -0.3}, "La 4f": {"electrons_per_atom": 0.2, "centre_eV": -1.42, "lower_mark_eV": -3.2, "upper_mark_eV": -0.2}, "Ni 3d": {"electrons_per_atom": 8.9, "centre_eV": -1.76, "lower_mark_eV": -2.4, "upper_mark_eV": -1.2}, "Zn 3d": {"electrons_per_atom": 10.0, "centre_eV": -7.2, "lower_mark_eV": -7.5, "upper_mark_eV": -7.0}}, "states_at_the_fermi_level_per_eV_per_atom": 0.7, "mean_states_per_eV_per_atom_in_ranges_from_the_fermi_level": {"−1.5 to 0 eV": 0.76, "−0.3 to 0 eV": 0.73, "0 to 0.3 eV": 0.62, "0 to 1.5 eV": 0.68}, "shares_at_the_fermi_level_percent": {"La 5d": 43, "Ni 3d": 19, "La 4f": 6, "the rest": 32}, "states_at_the_fermi_level_per_eV_per_atom_of_its_element": {"La 5d": 0.91, "La 4f": 0.13, "Ni 3d": 0.39, "Zn 3d": 0.009}}, "structure": {"cell": {"a": 7.244, "c": 3.907}, "sites": [["La", "3f", 0.4188, 0, 0], ["Ni", "1a", 0, 0, 0], ["Ni", "2d", "1/3", "2/3", 0.5], ["Zn", "3g", 0.7771, 0, 0.5]], "relaxed_in": "r²SCAN", "starting_structure": "a calculated one from the Materials Project"}, "ground_state": {"method": "r²SCAN", "program": "our DFT code", "energy_above_hull_meV_per_atom": 7, "magnetic_order": "none"}, "notes_on_the_results": {"notes": ["Within 1.5 eV of the Fermi level the density of states, per eV and atom and averaged over about 0.1 eV, is highest (3.26) at the lower end of that range. Within 1.5 eV of the Fermi level it is lowest (0.32) at the upper end of that range."]}, "run_times": {"this_property": ["Our DFT code, r²SCAN single point with density of states (9 atoms, 324 k-points, 2,057-point k-mesh for the density of states): 15 s on 16 vCPUs (AMD EPYC)."]}}